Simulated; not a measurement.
{"what": "The passage of one Pb atom through monolayer 1H-MoSe₂ with one Mo vacancy.", "series": ["Metals through monolayer 1H-MoSe₂ with one Mo vacancy (the metal changes)", "Pb through openings in monolayer 1H-MoSe₂ (the opening changes)", "Pb through sheets with one metal vacancy (the sheet changes)"], "method": "Plane-wave PAW DFT in our DFT code, with a smooth cutoff about 450 eV, Gaussian smearing of 0.01 eV, a dipole correction and a search for lower electronic states at each minimum and top. Structures, and every value that names no other method, are from r²SCAN+rVV10 on Γ alone, at its own lattice constant. The values of HSE06+rVV10, rev-vdW-DF2, RPBE are single points at those structures, and not their own minima or saddles. HSE06's rVV10 has our DFT code's own fitted damping. RPBE has no dispersion. Each value under energies includes the change that r²SCAN+rVV10 gave on a Γ-centred 3×3 k-mesh. The periodic cell is neutral, with one guest, and the sheet free-standing, with no substrate, metal film or field. Energies are static, with no zero-point or thermal terms, and with collinear spin and no spin–orbit coupling.", "search": "The learned potential PET-MAD-S 1.6 proposed the structures: it dropped the atom on up to ten spots of each face (or of one, where they're alike) and put it at 16 random places in the sheet, all within 2.5 Å of the defect's middle, and relaxed 2 ways through, of which 1 had its minima relaxed in DFT. The minima and tops given here were then relaxed in r²SCAN+rVV10, with every atom free and the cell fixed, the tops by a climbing elastic band. The atom was also dropped into the widest channel in r²SCAN+rVV10 itself. The path is the lowest over all those hops, which may be joined through copies by symmetry. Hops that looked far lower than the highest weren't climbed. No path was tried on which the atom stays behind in place of one of the sheet's, so a lower route may exist.", "lab_check": "The barriers are unchecked, as we found no measured one for a metal's passage through a known opening. Against related measurements, mostly on supported sheets or bulk crystals, r²SCAN+rVV10 missed two of our marks. Taking a top under the free atom's energy plus 0.3 eV as passable, it gave 4 of 5 reported outcomes (3 of them inferred with DFT's help), but not the only one that was blocked, Au at bilayer silica. For K on graphene it gave a binding 46% (0.46 eV) stronger, and a height just over 7% lower, than those on graphite, against marks of 25% and 7%. It met our marks on 6 bond lengths in graphene's holes (1.2% off on average; 4 are EXAFS fits of N-doped carbon powders) and on adatoms' sites and magnetism (5 of 6 right, but not Co's site).", "known_errors": "The search can miss a lower path or minimum. A second one, with other random starts and twice the effort, moved 5 of 58 random cases' barriers by over 0.1 eV: one down by 0.4 eV (53%), and four up by 8 to 14%. Another learned potential led DFT to a barrier over 0.1 eV lower in 2 of 27 (by 4 to 5%), and to such a deeper minimum in 1 of 28 (by 7% of its binding). Cells about twice as large moved 10 barriers by 0.05 eV on average (1.5% of their mean, but 45% of the smallest), and their binding energies by up to 7%, though the cases that depend most on the k-mesh weren't among them. In 4 cases VASP, on the same structures, differed by up to 0.02 eV in the barrier (at most 8%) and up to 0.13 eV in the binding energy (29% of that one).", "definitions": "A minimum counts if the guest has pulled none of the sheet's atoms from its place and lies within 3.3 Å of the defect's axis, or else only where no other was found. A landing is the lowest such one that an atom dropped from that side relaxed into, which can lie within the sheet, or at which the proposed paths stopped at over 2.2 Å from the middle on that side, if the way from there has the same top. A barrier is the path's top over that landing, so it leaves out the energy to get away again afterwards. The binding energy is the free atom's and the empty sheet's, less that of the deepest minimum that counts, which needn't lie on the path. A height is over the sheet's middle plane, as that lies about the atom. The solid metal is fcc Pb.", "empty_sheet": {"cell": "Mo26Se54", "unstrained_lattice_constant_A": 3.304, "faces_are_alike": true, "widest_straight_channel_radius_to_the_nuclei_A": 1.9, "cell_moment_muB": {"r²SCAN+rVV10": 4.0, "HSE06+rVV10": 4.0, "rev-vdW-DF2": 4.0, "RPBE": 4.0}, "highest_filled_and_lowest_empty_level_from_the_upper_vacuum_eV": {"r²SCAN+rVV10": [-5.33, -4.96], "HSE06+rVV10": [-5.62, -4.79]}, "about": "This is the lowest form that was found from starts near the plain cut. One whose atoms have hopped to other sites could be lower.", "largest_move_as_the_opening_relaxed_A": 0.11}, "free_atom_moment_muB": {"r²SCAN+rVV10": 2.0, "HSE06+rVV10": 2.0, "rev-vdW-DF2": 2.0, "RPBE": 2.0}, "outcome": "A trap lies on the path, out of which the atom has to climb about 1.5 eV in r²SCAN+rVV10, more than the barrier from above. In r²SCAN+rVV10 the opening holds the atom 2.8 eV more tightly than the perfect sheet does, so getting away costs more than passing.", "energies": {"barrier_from_above_eV": {"r²SCAN+rVV10": 0.99, "HSE06+rVV10": 0.75, "rev-vdW-DF2": 0.92, "RPBE": 1.13}, "binding_energy_eV": {"r²SCAN+rVV10": 3.87, "HSE06+rVV10": 4.58, "rev-vdW-DF2": 3.65, "RPBE": 2.6}, "top_over_the_free_atom_eV": {"r²SCAN+rVV10": -2.46, "HSE06+rVV10": -2.98, "rev-vdW-DF2": -2.39, "RPBE": -1.46}, "top_over_the_deepest_minimum_eV": {"r²SCAN+rVV10": 1.41, "HSE06+rVV10": 1.6, "rev-vdW-DF2": 1.26, "RPBE": 1.14}, "deepest_minimum_over_the_solid_metal_eV": {"r²SCAN+rVV10": -0.77}, "top_over_the_solid_metal_eV": {"r²SCAN+rVV10": 0.65}, "deepest_minimum_over_an_adatom_on_the_perfect_sheet_eV": {"r²SCAN+rVV10": -2.82, "HSE06+rVV10": -3.5, "rev-vdW-DF2": -2.58, "RPBE": -2.05}, "top_over_an_adatom_on_the_perfect_sheet_eV": {"r²SCAN+rVV10": -1.4, "HSE06+rVV10": -1.91, "rev-vdW-DF2": -1.31, "RPBE": -0.91}}, "agreement": {"barrier_from_above": "The 4 functionals span 0.38 eV (38% of r²SCAN+rVV10's value), and agree on the sign.", "binding_energy": "The 4 functionals span 1.98 eV (51% of r²SCAN+rVV10's value), and agree on the sign.", "top_over_the_free_atom": "The 4 functionals span 1.52 eV (62% of r²SCAN+rVV10's value), and agree on the sign."}, "landing_from_above": {"height_A": 3.09, "nearest_neighbours_A": {"Se": [2.7, 2.7, 2.7]}, "guest_hirshfeld_moment_muB": 0.05, "guest_bader_charge_e": 0.83, "largest_move_of_a_sheet_atom_A": 0.63, "cell_moment_muB": {"r²SCAN+rVV10": 2.0, "HSE06+rVV10": 2.0, "rev-vdW-DF2": 2.0, "RPBE": 2.0}, "highest_filled_and_lowest_empty_level_from_the_upper_vacuum_eV": {"r²SCAN+rVV10": [-4.99, -4.62], "HSE06+rVV10": [-5.29, -4.49]}}, "deepest_minimum": {"height_A": -0.0, "nearest_neighbours_A": {"Se": [2.77, 2.77, 2.77, 2.77, 2.77, 2.77]}, "guest_hirshfeld_moment_muB": 0.01, "guest_bader_charge_e": 0.93, "largest_move_of_a_sheet_atom_A": 0.38, "cell_moment_muB": {"r²SCAN+rVV10": 2.0, "HSE06+rVV10": 0.0, "rev-vdW-DF2": 2.0, "RPBE": 2.0}, "highest_filled_and_lowest_empty_level_from_the_upper_vacuum_eV": {"r²SCAN+rVV10": [-5.2, -4.91], "HSE06+rVV10": [-5.5, -4.82]}}, "top_of_the_path": {"height_A": 1.76, "nearest_neighbours_A": {"Se": [2.59, 2.6, 2.6]}, "guest_hirshfeld_moment_muB": 0.05, "guest_bader_charge_e": 0.9, "largest_move_of_a_sheet_atom_A": 1.03, "cell_moment_muB": {"r²SCAN+rVV10": 2.0, "HSE06+rVV10": 2.0, "rev-vdW-DF2": 2.0, "RPBE": 2.0}, "highest_filled_and_lowest_empty_level_from_the_upper_vacuum_eV": {"r²SCAN+rVV10": [-4.91, -4.52], "HSE06+rVV10": [-5.04, -4.36]}, "energy_of_bending_the_sheet_alone_eV": 1.82}, "path": {"about": "From above to below, in r²SCAN+rVV10, without the finer mesh. Energies count from the landing from above, and the images' include the smearing's entropy.", "steps": [{"minimum_eV": 0.0, "height_A": 3.09, "nearest_neighbours_A": {"Se": [2.7, 2.7, 2.7]}}, {"hop": "climbed", "top_eV": 1.02, "images_height_A": [3.09, 2.75, 1.76, 0.82, 0.34, -0.0], "images_eV": [0.0, 0.16, 1.02, 0.16, -0.32, -0.46], "images_cell_moment_muB": [2.0, 2.0, 2.0, 2.0, 2.0, 2.0]}, {"minimum_eV": -0.46, "height_A": -0.0, "nearest_neighbours_A": {"Se": [2.77, 2.77, 2.77, 2.77, 2.77, 2.77]}}, {"hop": "a copy of another by symmetry", "top_eV": 1.02, "images_height_A": [0.0, -0.34, -0.82, -1.76, -2.75, -3.09], "images_eV": [-0.46, -0.32, 0.16, 1.02, 0.16, 0.0], "images_cell_moment_muB": [2.0, 2.0, 2.0, 2.0, 2.0, 2.0]}, {"minimum_eV": 0.0, "height_A": -3.09, "nearest_neighbours_A": {"Se": [2.7, 2.7, 2.7]}}], "crosses_this_far_from_the_axis_A": 0.0}, "structures": {"about": "Cartesian positions in Å, from r²SCAN+rVV10, of the guest and of 24 of the sheet's atoms about its way.", "cell": [[14.866, 8.583, 0.0], [-14.866, 8.583, 0.0], [0.0, 0.0, 17.0]], "empty": ["Mo 3.31 0.01 0.00", "Se 4.94 -0.96 1.66", "Se 4.94 -0.96 -1.66", "Se -3.25 1.88 1.64", "Se -3.25 1.88 -1.64", "Se 1.57 -0.91 1.59", "Se 1.57 -0.91 -1.59", "Mo -1.61 2.92 0.00", "Se 0.03 1.91 1.59", "Se 0.03 1.91 -1.59", "Mo 1.69 2.92 0.00", "Se 3.31 1.91 1.66", "Se 3.31 1.91 -1.66", "Se 1.66 4.81 1.67", "Se 1.66 4.81 -1.67", "Mo -1.68 -2.93 0.00", "Se 0.00 -3.82 1.66", "Se 0.00 -3.82 -1.66", "Mo 1.65 -2.88 0.00", "Se 3.30 -3.80 1.66", "Se 3.30 -3.80 -1.66", "Mo -3.33 -0.07 0.00", "Se -1.64 -0.98 1.59", "Se -1.64 -0.98 -1.59"], "landing_from_above": ["Pb 0.03 0.02 3.28", "Mo 3.36 -0.06 0.02", "Se 5.06 -0.98 1.63", "Se 4.96 -0.97 -1.69", "Se -3.36 1.93 1.74", "Se -3.25 1.89 -1.58", "Se 2.00 -1.18 1.86", "Se 1.65 -0.99 -1.49", "Mo -1.71 2.96 0.13", "Se -0.02 2.39 1.99", "Se -0.02 1.78 -1.26", "Mo 1.63 2.95 0.08", "Se 3.29 1.88 1.66", "Se 3.21 1.87 -1.62", "Se 1.69 4.90 1.67", "Se 1.63 4.77 -1.65", "Mo -1.68 -2.91 0.08", "Se 0.01 -3.85 1.69", "Se 0.00 -3.77 -1.62", "Mo 1.71 -2.95 0.05", "Se 3.40 -3.92 1.64", "Se 3.31 -3.83 -1.68", "Mo -3.35 0.01 0.10", "Se -1.99 -1.15 1.93", "Se -1.53 -0.90 -1.40"], "deepest_minimum": ["Pb -0.01 0.00 0.00", "Mo 3.48 -0.06 0.00", "Se 5.07 -1.00 1.68", "Se 5.07 -1.00 -1.68", "Se -3.28 1.89 1.63", "Se -3.28 1.89 -1.63", "Se 1.90 -1.09 1.68", "Se 1.90 -1.09 -1.69", "Mo -1.68 3.04 0.00", "Se 0.01 2.19 1.68", "Se 0.01 2.19 -1.69", "Mo 1.69 3.04 0.00", "Se 3.29 1.90 1.63", "Se 3.29 1.90 -1.63", "Se 1.67 4.89 1.68", "Se 1.67 4.89 -1.68", "Mo -1.80 -2.99 0.00", "Se 0.00 -3.79 1.63", "Se 0.00 -3.79 -1.63", "Mo 1.79 -2.98 0.00", "Se 3.40 -3.89 1.69", "Se 3.40 -3.89 -1.69", "Mo -3.48 -0.07 0.00", "Se -1.91 -1.10 1.69", "Se -1.91 -1.10 -1.69"], "top_of_the_path": ["Pb 0.10 -0.05 2.05", "Mo 3.46 -0.05 0.21", "Se 5.21 -1.01 1.72", "Se 4.92 -0.96 -1.62", "Se -3.34 1.93 1.68", "Se -3.24 1.87 -1.60", "Se 2.33 -1.35 2.14", "Se 1.50 -0.86 -1.07", "Mo -1.69 3.00 0.07", "Se -0.02 2.54 1.94", "Se 0.00 1.88 -1.36", "Mo 1.68 3.01 0.10", "Se 3.33 1.96 1.75", "Se 3.23 1.83 -1.52", "Se 1.70 4.97 1.67", "Se 1.65 4.76 -1.68", "Mo -1.77 -2.96 0.10", "Se -0.03 -3.87 1.75", "Se 0.03 -3.72 -1.52", "Mo 1.77 -2.97 0.21", "Se 3.48 -4.01 1.72", "Se 3.29 -3.78 -1.62", "Mo -3.44 -0.04 0.07", "Se -2.21 -1.25 1.94", "Se -1.63 -0.94 -1.36"]}, "run_times": ["relaxation with r²SCAN+rVV10 in our DFT code (3 atoms): 7 s on 8 vCPUs (AMD EPYC).", "starting structures, relaxed by the learned potential PET-MAD-S 1.6 (80 atoms): 45 s on 4 vCPUs (AMD EPYC).", "r²SCAN+rVV10 relaxations in our DFT code, with searches for lower electronic states, 25 runs (80 to 81 atoms): 198 to 1,599 s each on 16 vCPUs (AMD EPYC, AMD EPYC 9755, Intel Xeon).", "a search for resting places and paths, by the learned potential PET-MAD-S 1.6 (81 atoms): 354 s on 8 vCPUs (AMD EPYC).", "r²SCAN+rVV10 climbing elastic band in our DFT code, with a search for lower electronic states at its top (81 atoms): 2,641 s on 16 vCPUs (Intel Xeon).", "single points in our DFT code, with searches for lower electronic states, by r²SCAN+rVV10, rev-vdW-DF2, RPBE, 5 runs (1 to 81 atoms): 247 to 3,088 s each on 16 vCPUs (AMD EPYC, AMD EPYC 9755, Intel Xeon, Intel Xeon 6975P-C).", "HSE06+rVV10 single point in our DFT code, started from r²SCAN+rVV10's, with searches for lower electronic states, 3 runs (81 atoms): 70 to 150 s each on one H100.", "single points in our DFT code, with searches for lower electronic states, by r²SCAN+rVV10 (80 atoms): 449 s on 16 vCPUs (AMD EPYC 9755).", "HSE06+rVV10 single point in our DFT code, started from r²SCAN+rVV10's, with searches for lower electronic states, 2 runs (1 to 80 atoms): 20 to 81 s each on one H200.", "r²SCAN+rVV10 relaxation of the solid metal in our DFT code (1 atoms): 16 s on 8 vCPUs (AMD EPYC)."]}